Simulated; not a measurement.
{"formula": "Sc2Ti4O9", "space_group": "Cc", "property": "piezoelectric response", "method": {"name": "r²SCAN+U (U = 1.4 eV on Ti), from the Berry phases and stresses of strained cells, the Born charges and the vibrations at Γ, at 0 K, with those charges from Berry phases, and with the electronic permittivity in HSE06, in its magnetic order", "program": "dft", "known_error": "In our tests of r²SCAN on three crystals like wurtzite, d₃₃ was 2 to 20% from the measured one, and a soft crystal's coefficients, or those whose electrons' and atoms' parts largely cancel, can be much further off; none of those tests was on a magnet."}, "notes": ["Perturbation theory here doesn't take r²SCAN with spin, so the electronic permittivity, on which k² and g rest in part, is HSE06's. In our tests HSE06's electronic permittivity was 5% below the measured one in MnO, and 7 to 25% below PBEsol+U's in four oxides.", "The coefficients are the independent ones of one domain, in Voigt's notation, with x along a and y in the plane of a and b. e is for a held strain, and d for a free crystal. Both change sign in the inverted crystal.", "The remaining notes are on the crystal's structure and ground state.", "r²SCAN+U can choose the wrong magnetic order, or give one to a crystal that really has none.", "A U can give moments to a compound with one d electron that really has none, as it does the metal SrVO₃, and VO₂, whose ions really pair.", "With a U, an order of the d orbitals can distort a crystal far more than it really does."], "structure": {"cell": {"a": 9.053, "b": 5.235, "c": 14.09, "beta": 90.23}, "sites": [["Sc", "4a", 0, 0.0077, 0], ["Sc", "4a", 0.004, 0.0194, 0.2896], ["Ti", "4a", 0.174, 0.4944, 0.4586], ["Ti", "4a", 0.1755, 0.4867, 0.6618], ["Ti", "4a", 0.3366, 0.0157, 0.1276], ["Ti", "4a", 0.3434, 0.0079, 0.3306], ["O", "4a", 0.0013, 0.304, 0.8917], ["O", "4a", 0.0155, 0.3446, 0.5668], ["O", "4a", 0.1548, 0.1617, 0.3977], ["O", "4a", 0.1707, 0.2142, 0.0583], ["O", "4a", 0.1935, 0.1302, 0.7285], ["O", "4a", 0.3191, 0.3338, 0.5618], ["O", "4a", 0.3305, 0.3233, 0.2274], ["O", "4a", 0.3513, 0.342, 0.8951], ["O", "4a", 0.49, 0.1353, 0.7264]], "relaxed_in": "r²SCAN+U (U = 1.4 eV on Ti)", "starting_structure": "a calculated one from the Alexandria database"}, "values": {"largest_longitudinal_e_C_per_m2": 0.49, "largest_longitudinal_d_pC_per_N": 2.1, "largest_shear_d_pC_per_N": 4.9, "size_of_hydrostatic_d_pC_per_N": 1.1, "largest_longitudinal_g_mV_m_per_N": 12.7, "largest_thickness_coupling_k2_percent": 0.5, "largest_shear_thickness_coupling_k2_percent": 1.1, "largest_clamped_film_e31f_C_per_m2": 0.42, "largest_harvesting_figure_GPa": 1.1, "e_C_per_m2": {"e11": 0.36, "e12": 0.25, "e13": 0.11, "e15": 0.36, "e24": -0.14, "e26": 0.05, "e31": -0.22, "e32": 0.13, "e33": 0.17, "e35": 0.06}, "d_pC_per_N": {"d11": 1.2, "d12": 0.3, "d13": -0.5, "d15": 4.6, "d24": -1.7, "d26": 0.7, "d31": -1.6, "d32": 0.7, "d33": 1.2, "d35": 0.7}, "elastic_constants_GPa": {"C11": 313, "C12": 155, "C13": 143, "C22": 315, "C23": 137, "C33": 253, "C44": 86.6, "C55": 78.0, "C66": 75.1, "C15": 1.1, "C25": 5.5, "C35": 4.4, "C46": 4.2}}, "ground_state": {"method": "r²SCAN+U", "program": "dft", "energy_above_hull_meV_per_atom": 24, "magnetic_order": "antiferromagnetic"}, "notes_on_the_results": {"notes": ["The longitudinal e is largest in size along (x, y, z) = (0.89, 0.00, 0.46), at +0.49 C/m². Of that, +0.06 comes from the electrons with the atoms held, and +0.43 from the atoms' shifts, to which the vibration at 454 cm⁻¹ (86% O and 11% Ti, by kinetic energy) gives +0.26.", "A plate's most nearly longitudinal thickness vibration has a coupling k² of up to 0.5%, with the plate's normal along (x, y, z) = (0.88, 0.00, 0.48). Along it, the static permittivity with the cell held is 18.4, and the stiffness against stretching is 308 GPa. A shear thickness vibration's k² is up to 1.1%, with the normal along (x, y, z) = (−0.97, 0.00, 0.22). Its motion is along (x, y, z) = (0.20, 0.00, 0.98), with an e of 0.37 C/m² in size and a stiffness at zero field of 75.1 GPa. The static permittivity along that normal is 18.2.", "In a film that its substrate holds in the plane, the transverse coefficient e₃₁,f, which is the charge on its faces for a stretch in the plane, is up to 0.42 C/m² in size, with the film's normal along (x, y, z) = (−0.56, 0.00, 0.83). With that normal, e₃₁,f is −0.42 C/m² for a stretch along (x, y, z) = (0.83, 0.00, 0.56), against −0.07 for one across that. Of the −0.42, −0.10 comes from the electrons with the atoms held, and −0.32 from the atoms' shifts, to which the vibration at 301 cm⁻¹ (66% O and 26% Ti, by kinetic energy) gives −0.20. The harvesting figure e₃₁,f²/ε is up to 1.1 GPa, with the normal along (x, y, z) = (−0.55, 0.00, 0.84), where the film's relative permittivity is 17.6.", "In size, the largest longitudinal d is 2.1 pC/N, along (x, y, z) = (0.85, 0.00, 0.53). The largest voltage coefficient g of a plate with electrodes on its faces, which is d over the free crystal's permittivity, both along its normal, is 12.7 mV m/N, along (x, y, z) = (0.84, 0.00, 0.54). The largest shear coefficient of any cut is 4.9 pC/N in size, with the field along (x, y, z) = (−0.98, 0.00, 0.22), and the shear in a plane that contains the field. The hydrostatic coefficient, which is the polarisation that an equal pressure on all sides gives, is 1.1 pC/N in size.", "A comparison in PBEsol, with a U of 4 eV on Ti, on the crystal relaxed again, gave no result. One of its runs stopped before its end. That relaxation, and any run in PBEsol with phonons or Berry phases, count in this record's times, but not in its values.", "The remaining notes are on the crystal's structure and ground state.", "The crystal's relaxation began in space group P-3c1 with 30 atoms in the primitive cell, and didn't keep that symmetry."]}, "run_times": {"this_property": ["r²SCAN+U finite-difference Γ-point phonons with their ground state (60 atoms, 36 k-points, spin-polarised): 3.6 h on 16 vCPUs (Intel Xeon).", "r²SCAN+U single point with Berry-phase polarisation, 100 runs (60 atoms, 84 k-points, spin-polarised): 2.2 to 19 min each on 16 vCPUs, summing to 13 h.", "HSE06 single point (60 atoms, 12 k-points, spin-polarised): 58 min on 16 vCPUs (Intel Xeon).", "HSE06 DFPT permittivity and Born charges with their ground state (60 atoms, 12 k-points, further k-points of its own for the field's response, spin-polarised): 28 min on 32 vCPUs (AMD EPYC).", "PBEsol+U single point, 3 runs (60 atoms, spin-polarised): from 23 s (16 k-points) to 52 s (60 k-points) on 16 vCPUs (AMD EPYC), summing to 1.7 min.", "PBEsol+U search for the lowest filling of the orbitals (60 atoms, 6 k-points, spin-polarised, light settings): 2.8 min on 16 vCPUs (AMD EPYC).", "PBEsol+U relaxation (60 atoms, 16 k-points, spin-polarised, 7 steps): 51 s on 16 vCPUs (AMD EPYC).", "PBEsol+U single point with band energies, 4 runs (60 atoms, 60 k-points, spin-polarised): from 62 s (bands at 11 k-points) to 2.4 min (bands at 26 k-points) on 16 vCPUs, summing to 6.6 min.", "PBEsol+U DFPT Γ-point phonons, permittivity and Born charges with their ground state, unfinished (60 atoms, 24 k-points, spin-polarised): 20 h on 16 vCPUs (Intel Xeon).", "Together these used 614 vCPU-hours."]}}